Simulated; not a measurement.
{"formula": "Ti4C3As", "space_group": "P6_3/mmc", "property": "orbital make-up of the electronic states", "method": {"name": "r²SCAN, with Löwdin's projections of the states", "program": "our DFT code", "known_error": "In our tests on 61 crystals, our DFT code and VASP agreed within 0.05 eV on a centre and 1 point on a share nine times in ten, but another choice of orbitals often changes a share by 10 to 60% of itself, and typically moves a centre by 0.1 eV, or by 0.3 for an early metal's d and 0.7 for a metal's p."}, "notes": ["Our DFT code projects the states on free atoms' orbitals, made orthogonal by Löwdin's method, and our own script averages over energy, so counts and shares are approximate.", "A shell's centre is the mean energy of the middle 80% of its filled states, over all its element's atoms, and its marks are the means around their 10% and 90% points. Its count includes its share of the bonds, so a formally empty shell has one too.", "Energies are from the Fermi level, and states are counted down to −17 eV. A shell may have gaps between its marks, so its centre is a mean and needn't be a level. Weight in a distant band can pull a mark far out, and the centre too.", "Densities of states are of both spins, and are converged to about 5%, except beside narrow peaks and in dips. Those at the Fermi level are averaged over about 0.1 eV, so beside a steep edge they take in its tail.", "The rest of the states lies in shells that aren't named, such as most elements' outer s, or in no orbital, as between the atoms. Most metals' empty p shells aren't projected on, so their neighbours' counts and shares take in part of that weight."], "structure": {"cell": {"a": 3.136, "c": 21.914}, "sites": [["Ti", "4e", 0, 0, 0.1633], ["Ti", "4f", "1/3", "2/3", 0.0545], ["C", "2a", 0, 0, 0], ["C", "4f", "1/3", "2/3", 0.6146], ["As", "2c", "1/3", "2/3", 0.25]], "relaxed_in": "r²SCAN", "starting_structure": "a calculated one from the Open Quantum Materials Database"}, "values": {"filled_shells": {"Ti 3d": {"electrons_per_atom": 2.8, "centre_eV": -3.1, "lower_mark_eV": null, "upper_mark_eV": -0.8}, "C 2p": {"electrons_per_atom": 3.4, "centre_eV": -3.36, "lower_mark_eV": -5.0, "upper_mark_eV": -2.0}, "As 4s": {"electrons_per_atom": 1.6, "centre_eV": -11.51, "lower_mark_eV": -13.3, "upper_mark_eV": -8.0}, "As 4p": {"electrons_per_atom": 3.7, "centre_eV": -3.68, "lower_mark_eV": -6.3, "upper_mark_eV": -0.9}}, "states_at_the_fermi_level_per_eV_per_atom": 0.46, "mean_states_per_eV_per_atom_in_ranges_from_the_fermi_level": {"−1.5 to 0 eV": 0.22, "−0.3 to 0 eV": 0.42, "0 to 0.3 eV": 0.34, "0 to 1.5 eV": 0.42}, "shares_at_the_fermi_level_percent": {"Ti 3d": 69, "As 4p": 18, "C 2p": 10, "the rest": 3}, "states_at_the_fermi_level_per_eV_per_atom_of_its_element": {"Ti 3d": 0.64, "C 2p": 0.12, "As 4s": 0.014, "As 4p": 0.65}}, "ground_state": {"method": "r²SCAN", "program": "our DFT code", "energy_above_hull_meV_per_atom": 2, "magnetic_order": "none"}, "notes_on_the_results": {"notes": ["Part of Ti 3d lies far down, among the s bands, which pull its lower mark down to −8.0 eV, so that isn't given as a value.", "Within 1.5 eV of the Fermi level the density of states, per eV and atom and averaged over about 0.1 eV, is highest (0.66) at +1.00 eV. Within 1.5 eV of the Fermi level it is lowest (0.11) at −0.80 eV."]}, "run_times": {"this_property": ["Our DFT code, r²SCAN single point with density of states (16 atoms, 507 k-points, 1,728-point k-mesh for the density of states): 17 s on 16 vCPUs (AMD EPYC)."]}}